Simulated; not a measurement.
{"material": "amorphous SiO₂/largely crystalline HfO₂ with an oxide layer of 75% Ba and 25% Ca", "family": "dipole layers between amorphous silica and largely crystalline hafnia", "design": {"dopant": "Ca", "codopant": "Ba", "share": 75}, "added_cations_1e14_per_cm2": {"Ba": 5.44, "Ca": 1.81}, "method": "Learned potentials made this structure. NEP89 quenched the two films, and PET-MAD relaxed them, and then, with every mass set to 25 u, melted the middle of the stack at 5000 K, held it at 3200 K for 4.5 ps, cooled it to 1400 K in 9 ps and then to 100 K, and relaxed it. r²SCAN at 500 eV (PAW, Γ point, dipole correction) then relaxed it for up to 12 steps, towards 0.12 eV/Å. Atoms tagged 0 stayed where the potentials put them, and those tagged 2 moved as one body. The undoped stacks' and crystalline oxides' values were calculated beforehand in the DFT code, with the same PAW files. A threshold shift is the vacuum step of a blank, which is the same stack with a layer of HfO₂, less this stack's.", "check_against_measurements": "This method missed its check: for six elements, differences between mean shifts were 0.32 V off, where 0.25 was allowed and predicting no change gives 0.44. That supports a large change's direction, and not its size. The other quantities are unchecked. No measured shift was compared for Ba. No measured shift was compared for Ca.", "limits": "There is no silicon channel, gate metal or fixed charge, and the layer was put at the interface by hand. The potentials have no explicit long-range electrostatics. PET-MAD's energies favour large dipoles more than r²SCAN's do, so it probably exaggerates differences between layers. The slab's free faces can set its gap. The melt's height is fixed by an assumed volume for each oxide, which the added thickness mostly repeats.", "note": "This is one small glass. Its step scatters from glass to glass by 0.6 to 1.2 V, depending on the layer, so only the mean of many is a prediction. A state's shares are as the DFT code divides it among the atoms, and another division would give other shares.", "zero_of_the_shifts": "The blank only adds HfO₂ to HfO₂, which should shift nothing, yet its vacuum step lies 0.26 ± 0.05 V from that of the stack with no layer, for an unknown cause. So the zero of these shifts is unsure by about that much, and those from the blank were mostly more negative than the measured ones.", "threshold_shift_of_all_cells_V": {"mean": -1.33, "standard_error": 0.085, "cells": 128, "mean_from_the_stack_with_no_layer": -1.065}, "r2SCAN": {"vacuum_step_hafnia_less_silica_eV": 1.382, "slab_gap_eV": 2.916, "highest_filled_state_shares": {"Si": 0.0, "O": 0.96, "Hf": 0.04, "Ca": 0.0, "Ba": 0.0}, "lowest_empty_state_shares": {"Si": 0.28, "O": 0.68, "Hf": 0.0, "Ca": 0.0, "Ba": 0.04}, "threshold_shift_V": -3.214, "largest_force_left_eV_per_angstrom": 0.099, "dopants": {"Ba": {"effective_coordination_number": 6.28, "oxygen_bond_angstrom": 2.736, "share_of_its_oxygens_on_Si": 0.66, "share_of_its_oxygens_on_Hf": 0.5}, "Ca": {"effective_coordination_number": 5.05, "oxygen_bond_angstrom": 2.342, "share_of_its_oxygens_on_Si": 0.56, "share_of_its_oxygens_on_Hf": 0.67}}, "Si_O_Si_bridges": 40, "oxygens_on_one_Si": 16, "O_O_bonds": 0}, "structure_from_the_learned_potentials": {"cell_angstrom": [10.5, 10.5, 29.0], "elements": "Si O O O O Si O Si O O O O O O O O Si O O O O Si Si O Si Si Si Si O O O O O O O O O Si O O O Si Si O O O Si O Si Si Si Si O O Si O O O O O O O Si Si O O Si Si O Si O O Hf O O O Hf O O Hf O Hf Hf Hf O O O Hf Hf Hf O O O O O O O O O O O Hf O Hf Hf O O O Hf Hf O Hf O Hf O O O O O Hf Hf O O O O O Hf O O O O Hf Hf O Hf O O O O O O O Hf Hf O Ca Ba Ba Ca Ba Ba Ba O O Ba O O O O O", "tags": "1111100110011010000000000111011101111111110010011001101101101011000000012121111111212112121212121221222211211111112122222122211122122111222212221111111111111111", "positions_angstrom": [[2.714, 10.387, 11.021], [5.733, 3.53, 10.793], [5.884, 1.239, 13.406], [10.334, 9.949, 12.154], [4.038, 0.297, 10.082], [8.188, 0.898, 6.675], [1.486, 5.811, 5.026], [1.97, 9.541, 15.537], [3.248, 6.045, 11.678], [5.612, 6.841, 7.023], [10.018, 4.666, 8.286], [8.143, 3.353, 9.672], [7.305, 5.372, 14.406], [2.063, 1.444, 7.646], [8.656, 9.094, 10.359], [3.98, 1.221, 5.698], [5.26, 0.381, 6.268], [0.76, 6.857, 7.342], [5.217, 0.581, 7.869], [10.128, 4.132, 5.779], [8.543, 2.496, 7.002], [6.962, 6.324, 7.821], [1.515, 7.2, 5.935], [6.756, 0.891, 5.863], [4.861, 9.972, 8.977], [2.273, 4.963, 11.072], [9.26, 2.252, 10.143], [6.594, 1.26, 16.605], [9.312, 0.175, 5.701], [1.543, 0.074, 14.38], [7.589, 5.166, 11.65], [1.065, 4.846, 12.238], [3.102, 7.544, 6.149], [9.281, 4.044, 13.351], [2.473, 1.088, 12.059], [2.89, 8.969, 11.67], [6.226, 9.396, 9.6], [0.111, 3.57, 12.555], [1.562, 10.41, 9.838], [10.235, 1.639, 8.962], [6.566, 5.443, 9.152], [6.77, 0.107, 14.024], [1.259, 4.335, 5.74], [4.125, 8.691, 8.284], [1.535, 5.655, 9.657], [7.865, 5.227, 6.956], [2.407, 1.551, 6.016], [9.144, 6.726, 13.046], [8.31, 5.374, 13.126], [0.943, 5.465, 8.163], [9.067, 4.085, 7.034], [7.732, 9.162, 9.033], [6.123, 9.195, 14.576], [0.387, 9.993, 7.565], [8.87, 10.183, 11.666], [5.192, 0.456, 16.42], [1.448, 0.438, 5.32], [8.47, 1.094, 10.929], [1.942, 10.389, 16.981], [7.754, 7.709, 8.254], [10.296, 2.98, 11.109], [8.077, 10.421, 8.02], [7.013, 4.355, 10.369], [1.996, 1.406, 13.582], [0.643, 8.482, 5.383], [5.111, 9.277, 5.944], [0.287, 9.986, 5.942], [4.492, 8.036, 6.827], [2.027, 2.975, 5.282], [0.948, 0.635, 8.566], [1.867, 4.512, 7.243], [0.674, 2.41, 13.542], [8.536, 9.73, 22.435], [0.795, 9.687, 19.356], [4.655, 9.723, 23.922], [1.907, 3.296, 17.145], [9.835, 0.895, 19.804], [4.565, 4.396, 14.92], [6.44, 2.845, 16.304], [1.498, 3.715, 18.956], [4.621, 4.712, 17.691], [5.163, 8.82, 16.459], [0.701, 0.969, 23.532], [0.016, 9.423, 17.623], [7.42, 0.981, 22.152], [9.306, 7.867, 18.036], [8.633, 9.778, 20.224], [5.952, 0.976, 23.546], [9.886, 5.877, 17.97], [3.293, 6.214, 22.441], [6.846, 8.574, 17.55], [1.846, 9.716, 23.96], [3.501, 6.302, 20.302], [4.655, 6.218, 23.923], [5.354, 6.877, 15.94], [1.847, 6.214, 23.96], [1.217, 1.682, 19.494], [7.1, 6.23, 23.974], [1.85, 2.715, 23.959], [8.568, 2.414, 20.32], [4.705, 4.474, 21.958], [0.703, 7.967, 23.537], [4.701, 0.971, 21.96], [0.702, 4.466, 23.536], [2.604, 0.195, 18.936], [9.655, 0.642, 17.758], [4.658, 2.726, 23.915], [7.624, 0.649, 15.415], [6.005, 4.961, 16.089], [4.467, 8.032, 19.838], [5.998, 6.712, 19.566], [5.995, 1.055, 19.837], [1.285, 5.713, 18.513], [7.986, 4.271, 19.56], [9.948, 0.981, 21.948], [8.523, 6.164, 20.115], [9.952, 7.975, 21.953], [4.705, 7.966, 21.963], [9.905, 9.73, 23.906], [5.952, 4.476, 23.548], [8.538, 6.23, 22.441], [3.292, 8.684, 15.264], [7.423, 7.978, 22.155], [7.101, 2.727, 23.968], [7.098, 9.727, 23.965], [6.038, 9.484, 19.977], [4.674, 4.729, 19.671], [3.301, 9.637, 20.417], [2.174, 0.966, 22.144], [9.906, 6.224, 23.914], [6.183, 3.335, 19.826], [8.536, 2.73, 22.437], [3.291, 9.717, 22.443], [9.894, 3.901, 18.72], [7.56, 8.111, 19.352], [10.218, 5.592, 16.135], [9.95, 4.478, 21.952], [2.178, 7.965, 22.151], [7.423, 4.483, 22.157], [2.174, 4.466, 22.146], [3.203, 3.452, 20.028], [9.908, 2.726, 23.908], [5.954, 7.974, 23.55], [3.291, 2.718, 22.438], [7.793, 5.009, 17.698], [3.925, 2.536, 16.361], [8.485, 7.858, 15.19], [4.666, 7.618, 12.948], [4.745, 3.046, 12.943], [9.636, 2.93, 16.01], [0.564, 7.688, 11.53], [2.538, 5.879, 16.174], [7.048, 1.099, 18.167], [3.843, 8.732, 18.05], [4.229, 3.116, 8.88], [0.66, 8.589, 15.836], [4.311, 1.247, 18.914], [3.146, 2.177, 14.32], [7.831, 9.962, 12.91], [2.82, 3.527, 10.711]]}, "structure_after_r2SCAN": {"cell_angstrom": [10.5, 10.5, 29.0], "elements": "Si O O O O Si O Si O O O O O O O O Si O O O O Si Si O Si Si Si Si O O O O O O O O O Si O O O Si Si O O O Si O Si Si Si Si O O Si O O O O O O O Si Si O O Si Si O Si O O Hf O O O Hf O O Hf O Hf Hf Hf O O O Hf Hf Hf O O O O O O O O O O O Hf O Hf Hf O O O Hf Hf O Hf O Hf O O O O O Hf Hf O O O O O Hf O O O O Hf Hf O Hf O O O O O O O Hf Hf O Ca Ba Ba Ca Ba Ba Ba O O Ba O O O O O", "tags": "1111100110011010000000000111011101111111110010011001101101101011000000012121111111212112121212121221222211211111112122222122211122122111222212221111111111111111", "positions_angstrom": [[2.747, 10.494, 11.008], [5.792, 3.594, 10.771], [6.035, 1.462, 13.043], [10.46, 10.148, 11.93], [4.071, 0.357, 10.049], [8.188, 0.898, 6.675], [1.486, 5.811, 5.026], [1.975, 9.776, 15.288], [3.231, 6.3, 11.555], [5.612, 6.841, 7.023], [10.018, 4.666, 8.286], [8.14, 3.399, 9.552], [7.286, 5.655, 14.144], [2.063, 1.444, 7.646], [8.685, 9.144, 10.321], [3.98, 1.221, 5.698], [5.26, 0.381, 6.268], [0.76, 6.857, 7.342], [5.217, 0.581, 7.869], [10.128, 4.132, 5.779], [8.543, 2.496, 7.002], [6.962, 6.324, 7.821], [1.515, 7.2, 5.935], [6.756, 0.891, 5.863], [4.861, 9.972, 8.977], [2.33, 5.126, 11.032], [9.281, 2.343, 10.075], [6.577, 1.587, 16.301], [9.312, 0.175, 5.701], [1.552, 0.254, 14.095], [7.69, 5.315, 11.458], [1.1, 5.015, 12.156], [3.102, 7.544, 6.149], [9.305, 4.27, 13.224], [2.474, 1.31, 11.875], [2.968, 9.128, 11.731], [6.226, 9.388, 9.589], [0.124, 3.758, 12.443], [1.63, 10.393, 9.782], [10.27, 1.68, 8.932], [6.51, 5.448, 9.102], [6.835, 0.348, 13.786], [1.259, 4.335, 5.74], [4.125, 8.691, 8.284], [1.548, 5.716, 9.616], [7.865, 5.227, 6.956], [2.407, 1.551, 6.016], [9.194, 6.948, 12.832], [8.359, 5.606, 12.94], [0.943, 5.465, 8.163], [9.067, 4.085, 7.034], [7.735, 9.164, 9.029], [6.097, 9.487, 14.313], [0.387, 9.993, 7.565], [8.956, 10.291, 11.558], [5.178, 0.788, 16.106], [1.448, 0.438, 5.32], [8.487, 1.183, 10.831], [1.937, 10.728, 16.659], [7.754, 7.709, 8.254], [10.289, 3.158, 11.0], [8.077, 10.421, 8.02], [7.051, 4.406, 10.299], [2.03, 1.624, 13.413], [0.643, 8.482, 5.383], [5.111, 9.277, 5.944], [0.287, 9.986, 5.942], [4.492, 8.036, 6.827], [2.027, 2.975, 5.282], [0.948, 0.635, 8.566], [1.867, 4.512, 7.243], [0.712, 2.625, 13.422], [8.53, 10.178, 22.092], [0.753, 10.101, 19.029], [4.649, 10.171, 23.578], [1.873, 3.719, 16.852], [9.812, 1.328, 19.486], [4.529, 4.776, 14.629], [6.416, 3.16, 15.93], [1.487, 4.117, 18.669], [4.581, 5.051, 17.39], [5.151, 9.173, 16.196], [0.696, 1.416, 23.189], [-0.02, 9.854, 17.302], [7.415, 1.429, 21.809], [9.277, 8.312, 17.756], [8.618, 10.216, 19.894], [5.947, 1.424, 23.202], [9.916, 6.335, 17.799], [3.287, 6.662, 22.098], [6.821, 8.972, 17.277], [1.84, 10.164, 23.616], [3.483, 6.727, 19.964], [4.65, 6.665, 23.58], [5.445, 7.224, 15.65], [1.842, 6.661, 23.617], [1.201, 2.1, 19.161], [7.095, 6.677, 23.63], [1.845, 3.162, 23.616], [8.564, 2.854, 19.979], [4.7, 4.921, 21.614], [0.698, 8.414, 23.193], [4.696, 1.419, 21.617], [0.697, 4.914, 23.192], [2.567, 0.582, 18.616], [9.649, 1.086, 17.43], [4.653, 3.173, 23.571], [7.631, 0.93, 15.174], [5.97, 5.286, 15.857], [4.466, 8.443, 19.526], [5.991, 7.096, 19.263], [5.917, 1.476, 19.525], [1.31, 6.136, 18.242], [7.939, 4.685, 19.255], [9.942, 1.428, 21.605], [8.544, 6.605, 19.74], [9.947, 8.423, 21.609], [4.7, 8.414, 21.62], [9.9, 10.178, 23.563], [5.946, 4.924, 23.204], [8.533, 6.677, 22.098], [3.291, 8.904, 15.029], [7.418, 8.426, 21.812], [7.096, 3.175, 23.624], [7.092, 10.175, 23.622], [6.023, 9.913, 19.67], [4.662, 5.151, 19.383], [3.299, 10.063, 20.08], [2.169, 1.414, 21.801], [9.901, 6.672, 23.571], [6.15, 3.72, 19.532], [8.531, 3.178, 22.094], [3.286, 10.165, 22.099], [9.89, 4.349, 18.446], [7.559, 8.544, 19.076], [10.138, 6.02, 15.939], [9.944, 4.926, 21.608], [2.173, 8.412, 21.808], [7.417, 4.931, 21.814], [2.169, 4.913, 21.803], [3.193, 3.865, 19.724], [9.903, 3.174, 23.565], [5.948, 8.421, 23.207], [3.285, 3.166, 22.094], [7.712, 5.321, 17.376], [3.894, 2.873, 16.203], [8.436, 8.075, 15.017], [4.804, 7.638, 12.943], [4.808, 3.252, 12.863], [9.514, 3.367, 15.869], [0.712, 7.84, 11.486], [2.457, 6.228, 15.874], [7.01, 1.503, 17.869], [3.821, 9.121, 17.746], [4.276, 3.076, 8.923], [0.669, 8.839, 15.61], [4.258, 1.669, 18.536], [3.204, 2.348, 14.16], [7.986, 10.094, 12.84], [2.944, 3.708, 10.734]]}, "run_times": ["melt and quench of 2 cells with the learned potential PET-MAD, 64 runs (160 atoms): 2,040 to 4,809 s each on 4 vCPUs (AMD EPYC, Intel Xeon).", "r²SCAN relaxation, 128 runs (160 atoms): 93 to 1,182 s each on 16 vCPUs (AMD EPYC, Intel Xeon).", "HSE06 single point, 4 runs (160 atoms): 399 to 710 s each on 16 vCPUs (AMD EPYC, Intel Xeon)."]}